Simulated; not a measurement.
{"formula": "Co2Ni4Ga2C", "space_group": "P4/mmm", "property": "magnetic ground state among collinear orders", "method": {"name": "r²SCAN", "program": "dft", "known_error": "On metals of V to Ni other than oxides and halides in our tests, it told rightly whether a magnet has a net moment or is an antiferromagnet in 82 of 96, made strong magnets' net moments 14% too large on average, and gave moments to 13 of 22 that have no magnetic order. Its competing phases and elements may have used any of our builds. Put on one zero, their energies agreed within 0.13 meV per atom in nine of ten, but about one magnetic run in fifty ended in another state."}, "notes": ["The moments are spins alone, and a site's is that within a sphere whose radius is about 0.4 of its atom's shortest bond.", "A label such as Ni1 counts that element's sites, in the structure's order.", "r²SCAN puts the magnetic metals Cr, Fe and Co too low in energy beside many of their compounds, so one that has been made can seem unstable, most of all where that element is among its competing phases.", "Plain r²SCAN's moments in the antiferromagnetic metals that we tested were about right where the measured ones are large, but 1 to 2 μB too high where those are about 2 μB or less. Plain r²SCAN also gives moments, small or large, to many metals that have no magnetic order."], "caution": "Some of these results are doubtful; see the notes after them.", "values": {"magnetic_order": "antiferromagnetic", "kind_of_order_is_decided_in_this_method": true, "net_moment_μB_per_formula_unit": 0.0, "site_moments_μB": {"Co": [0.57, -0.57], "Ni1": [0.2, -0.2]}, "list_of_orders": [{"order": "the ground state's order (spins opposed in half of the Co–Co pairs at 2.60 Å, half of the Ni1–Ni1 pairs at 2.60 Å, all of the Co–Ni1 pairs at 3.53 Å and none of the Co–Co pairs at 7.06 Å)", "energy_meV_per_magnetic_atom": -7.0}, {"order": "spins opposed in half of the Co–Co pairs at 2.60 Å and all at 7.06 Å (no moment on Ni)", "energy_meV_per_magnetic_atom": -1.4}, {"order": "spins opposed in none of the Co–Co pairs at 2.60 Å, none of the Ni1–Ni1 pairs at 2.60 Å, all of the Co–Ni1 pairs at 3.53 Å and none of the Co–Co pairs at 7.06 Å (0.4 μB on Co)", "energy_meV_per_magnetic_atom": 0}]}, "structure": {"cell": {"a": 3.674, "c": 7.075}, "sites": [["Co", "2e", 0, 0.5, 0.5], ["Ni", "2f", 0, 0.5, 0], ["Ni", "2g", 0, 0, 0.237], ["Ga", "2h", 0.5, 0.5, 0.2382], ["C", "1b", 0, 0, 0.5]], "relaxed_in": "r²SCAN", "starting_structure": "a calculated one, made by putting other elements into a structure from the Materials Project or the Crystallography Open Database and relaxing it with the learned potential PET-OMat"}, "ground_state": {"method": "r²SCAN", "program": "dft", "energy_above_hull_meV_per_atom": 76}, "notes_on_the_results": {"notes": ["By their coarse meshes of k-points, the list's energies can be several meV off.", "Spins are opposed in half of the Co–Co pairs at 2.60 Å and in all at 3.67 Å. The spins form alternating (110) layers, 2.6 Å apart.", "This is the lowest state found from 13 collinear starts. The list's distances and energies, per Co, are from rougher runs with fewer k-points, on the structure relaxed from parallel spins. With the two compared states relaxed and with the full k-points, this state lies 7.9 meV per Co below the state that parallel spins led to. Some spins of a parallel start turned over by themselves, so there is no relaxed parallel state to compare with. The list leaves out further states, from +3.4 up."]}}